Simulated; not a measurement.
{"title": "GeH₃SiH₃(g) + H* → GeH₃* + SiH₄(g), at a surface Ge atom on H-covered Ge(111)", "sort": "exchange with a surface group", "process": "epitaxy on Ge from the vapour, or its doping, pretreatment or contamination", "equation": "GeH₃SiH₃(g) + H* → GeH₃* + SiH₄(g)", "surface": "H-covered Ge(111): unreconstructed. Each dangling bond bears H. The site is a surface Ge atom. In the equation, * marks a group on the surface.", "molecules": ["germylsilane"], "series": [{"series": "exchange with a surface group, as the reaction changes (crystal: Ge; face: (111); cover of the other sites: H; at a surface Ge atom)", "what_changes": "the reaction", "here": "GeH₃SiH₃(g) + H* → GeH₃* + SiH₄(g)"}, {"series": "exchange with a surface group, as the crystal changes (reaction: GeH₃SiH₃(g) + H* → GeH₃* + SiH₄(g); face: (111); cover of the other sites: H)", "what_changes": "the crystal", "here": "Ge, at a surface Ge atom"}, {"series": "exchange with a surface group, as the face changes (reaction: GeH₃SiH₃(g) + H* → GeH₃* + SiH₄(g); crystal: Ge; cover of the other sites: H; at a surface Ge atom)", "what_changes": "the face", "here": "(111)"}], "method": {"slab": "The slab has 8 atomic layers, and was built at the bulk's r²SCAN+rVV10 lattice constants. Its lowest two layers are held, as is the underside's ending of H. The top's reconstruction and cover were chosen, and weren't tested against others. For this record DFT relaxed all but the 27 held atoms of the slab's 90 (Ge₇₂H₁₈), in a periodic cell of 12.00 by 12.00 Å at 120° (1.25 nm²) that is 32.5 Å high.", "dft": "Plane-wave PAW DFT in our DFT code, with a cutoff of 510 eV (around which the plane waves fade out), a 2×2 mesh of k-points shifted from Γ by 0.5 and 0.5 of a step, Gaussian smearing of 0.02 eV and a dipole correction. Each gas is one molecule in a box, at the same cutoff. Structures were converged on r²SCAN+rVV10's own forces, to 0.03 eV/Å unless a doubt says otherwise, by our optimiser, in which a learned potential only chooses the next point. Each energy is then a single point with a search for lower electronic states, magnetic ones included. The values in HSE06-D3(BJ), rev-vdW-DF2, RPBE and ωB97M-V are such single points on r²SCAN+rVV10's structures, and not those methods' own minima or saddles. RPBE has no dispersion term, so can put a state that dispersion binds, as it does a large adsorbed molecule, far too high.", "search": "Paths were searched with the potential PET-MAD (PET-MAD-S 1.6, learned from r²SCAN without spin), with D3(BJ) added. From 2 choices of reacting atoms it relaxed 112 poses with the bonds half made, tried to climb from 20 of them to saddles, and drove the bonds from 10 other starts, and found 8 paths, repeats included. The choices were of these sorts: the two bonds swap partners; the molecule's Ge atom gives one of its own H atoms to the leaving group, and takes the surface's. 4 of the lowest paths were then tried in DFT. The record gives one that runs downhill from the gas if there is one, and otherwise the lowest, preferring those without side reactions. Each saddle has a negative curvature in DFT, and was followed down on both sides. A lower path, or another reaction altogether, may exist. Any barrier between the gas and the path's start wasn't searched for in DFT.", "clusters": "A value “on a cluster” is the slab's in ωB97M-V, plus the named method's less ωB97M-V's on H16Ge5Si, which is cut from each structure around the reacting atoms, with H on its 9 cut bonds. A gas is its own cluster. Those runs are our DFT code's, all-electron and scalar-relativistic, with the functionals in x2c-TZVPPall with added diffuse functions, and with no counterpoise correction. CCSD(T) is on restricted Hartree–Fock orbitals, with a frozen core and frozen natural orbitals, in x2c-TZVPPall, and MP2 adds the step to x2c-QZVPPall with diffuse functions, without extrapolating. Whatever the cluster leaves out, such as most of a molecule's binding by dispersion, stays the hybrid's. As a test of the cut, the change from r²SCAN+rVV10 to ωB97M-V in the barrier differs by 0.00 eV between cluster and slab, or 0% of that value.", "zero_point_terms": "They are harmonic, from the vibrations of 13 atoms at and around the reacting bonds, with all the others held. Each is for r²SCAN+rVV10's own states, and needn't suit a method whose value is between others.", "warnings": "The optimiser's points go through the program's interface for dynamics, which can warn of a trajectory's energy whenever the search jumps to an unrelated structure. A real change of electronic state at a given structure shows against its single point, and is then listed as a doubt."}, "known_errors": ["This sort of step hasn't been checked against measurements. Where 17 of our saddles' energies from the gas were set against experiments, mostly for small molecules on silicon and metals, r²SCAN+rVV10 was off by 0.38 eV on average (70% of their mean size), and too low in 16. On the same structures the error was 0.30 eV (55%) in rev-vdW-DF2, 0.28 eV (51%) in RPBE.", "In 94 random steps of this kind, a second search with two to four times the tries found a path more than 0.1 eV lower, or one with no barrier, in 6, where barriers averaged 1.0 eV. Six slower ones hadn't ended, and neither search can find a mechanism that wasn't among its routes.", "On our structures, mostly of non-metals, VASP's single points repeated 133 of r²SCAN+rVV10's barriers to 0.008 eV on average (1% of their mean size), and 159 reaction energies to 0.012 eV (1%). A finer k-mesh moved such values by under 0.01 eV on average (under 1%), and by 0.17 eV at most.", "Energies are electronic ones, extrapolated to no smearing, with no zero-point, thermal or entropy terms and no spin–orbit coupling. They hold for this slab and coverage, and the slab's size wasn't varied for this case."], "reacting_bonds": {"site_and_mechanism": "the molecule's Ge atom gives one of its own H atoms to the leaving group, and takes the surface's", "bonds_to_form": ["Ge91–Ge5", "Ge91–H89", "H96–Si92"], "bonds_to_break": ["Ge91–Si92", "Ge91–H96", "Ge5–H89"]}, "outcome": "One saddle was found on the path.", "values": [{"quantity": "barrier", "definition": "The energy of the saddle less that of the path's start.", "eV": {"r²SCAN+rVV10": 1.46, "CCSD(T) on a cluster": 1.6, "HSE06-D3(BJ)": 1.53, "rev-vdW-DF2": 1.35, "RPBE": 1.4, "ωB97M-V": 1.61}, "agreement": "The slab's 4 methods with dispersion span 0.26 eV, or 18% of r²SCAN+rVV10's value.", "zero_point_term_to_add_eV": {"r²SCAN+rVV10": -0.07}}, {"quantity": "saddle's energy from the gas", "definition": "The energy of the saddle less that of the reactants apart. It's negative where the saddle lies below the gas's level.", "eV": {"r²SCAN+rVV10": 1.26, "CCSD(T) on a cluster": 1.31, "HSE06-D3(BJ)": 1.17, "rev-vdW-DF2": 1.14, "RPBE": 1.59, "ωB97M-V": 1.33}, "agreement": "The slab's 4 methods with dispersion agree on the sign, and span 0.19 eV, or 15% of r²SCAN+rVV10's value. RPBE, without dispersion, has the same sign as r²SCAN+rVV10.", "zero_point_term_to_add_eV": {"r²SCAN+rVV10": -0.05}}, {"quantity": "reverse barrier", "definition": "The energy of the saddle less that of the path's end.", "eV": {"r²SCAN+rVV10": 1.8, "CCSD(T) on a cluster": 1.98, "HSE06-D3(BJ)": 1.91, "rev-vdW-DF2": 1.72, "RPBE": 1.68, "ωB97M-V": 1.97}, "agreement": "The slab's 4 methods with dispersion span 0.25 eV, or 14% of r²SCAN+rVV10's value.", "zero_point_term_to_add_eV": {"r²SCAN+rVV10": -0.07}}, {"quantity": "largest rise", "definition": "Each method's own largest rise from one state to a later one, between the reactants and the products, among the states that it calculated. In r²SCAN+rVV10 it's from the path's start to the saddle.", "eV": {"r²SCAN+rVV10": 1.46, "CCSD(T) on a cluster": 1.6, "HSE06-D3(BJ)": 1.53, "rev-vdW-DF2": 1.35, "RPBE": 1.59, "ωB97M-V": 1.61}, "agreement": "The slab's 4 methods with dispersion span 0.26 eV, or 18% of r²SCAN+rVV10's value.", "zero_point_term_to_add_eV": {"r²SCAN+rVV10": -0.07}}, {"quantity": "adsorption energy", "definition": "The energy of the path's start less that of the reactants apart. It's negative where the gas binds, before it reacts. Only places near the reacting sites were searched.", "eV": {"r²SCAN+rVV10": -0.21, "CCSD(T) on a cluster": -0.29, "HSE06-D3(BJ)": -0.36, "rev-vdW-DF2": -0.21, "RPBE": 0.18, "ωB97M-V": -0.28}, "agreement": "The slab's 4 methods with dispersion agree on the sign, and span 0.15 eV, or 71% of r²SCAN+rVV10's value. RPBE, without dispersion, has the opposite sign to r²SCAN+rVV10.", "zero_point_term_to_add_eV": {"r²SCAN+rVV10": 0.02}}, {"quantity": "reaction energy", "definition": "The energy of the products apart less that of the reactants apart. It's negative where the step releases energy. The surface after was relaxed from this path's end, and may not be in its lowest form.", "eV": {"r²SCAN+rVV10": -0.42, "CCSD(T) on a cluster": -0.5, "HSE06-D3(BJ)": -0.53, "rev-vdW-DF2": -0.45, "RPBE": -0.2, "ωB97M-V": -0.47}, "agreement": "The slab's 4 methods with dispersion agree on the sign, and span 0.11 eV, or 26% of r²SCAN+rVV10's value. RPBE, without dispersion, has the same sign as r²SCAN+rVV10.", "zero_point_term_to_add_eV": {"r²SCAN+rVV10": -0.01}}, {"quantity": "reaction energy before anything leaves", "definition": "The energy of the path's end less that of the reactants apart.", "eV": {"r²SCAN+rVV10": -0.55, "CCSD(T) on a cluster": -0.67, "HSE06-D3(BJ)": -0.74, "rev-vdW-DF2": -0.57, "RPBE": -0.1, "ωB97M-V": -0.64}, "agreement": "The slab's 4 methods with dispersion agree on the sign, and span 0.19 eV, or 35% of r²SCAN+rVV10's value. RPBE, without dispersion, has the same sign as r²SCAN+rVV10.", "zero_point_term_to_add_eV": {"r²SCAN+rVV10": 0.01}}, {"quantity": "desorption energy of what leaves", "definition": "The energy of the products apart less that of the path's end. It includes the surface's relaxation afterwards, and no barrier to it was searched for.", "eV": {"r²SCAN+rVV10": 0.12, "CCSD(T) on a cluster": 0.17, "HSE06-D3(BJ)": 0.21, "rev-vdW-DF2": 0.13, "RPBE": -0.1, "ωB97M-V": 0.17}, "agreement": "The slab's 4 methods with dispersion agree on the sign, and span 0.09 eV, or 75% of r²SCAN+rVV10's value. RPBE, without dispersion, has the opposite sign to r²SCAN+rVV10.", "zero_point_term_to_add_eV": {"r²SCAN+rVV10": -0.03}}], "rate_constants": {"about": "log₁₀ of rates in s⁻¹ over one saddle at one site, by harmonic transition-state theory. Each takes its method's energies, and r²SCAN+rVV10's quantum vibrations of the atoms that the zero-point terms cover, with those under 50 cm⁻¹ raised to that. The spread is that of the methods with dispersion. It isn't the whole error, since tunnelling, other paths, anharmonic motion and the other atoms' entropy are left out. None is given where a barrier is too low for the theory, or from a molecule that the method binds by under 3kT. They haven't been checked against measurements, and aren't rates of growth or etching.", "tables": [{"of": "From the gas over the saddle. It's for a free site and an ideal gas at 1 Torr, and holds while adsorbed molecules mostly desorb again. None is given where they would mostly fill the site.", "rates": [{"celsius": 300, "log10_per_second": {"r²SCAN+rVV10": -8.3, "CCSD(T) on a cluster": -8.8, "HSE06-D3(BJ)": -7.6, "rev-vdW-DF2": -7.3, "RPBE": -11.2, "ωB97M-V": -8.9}, "spread_in_decades": 1.6}, {"celsius": 400, "log10_per_second": {"r²SCAN+rVV10": -6.6, "CCSD(T) on a cluster": -7.0, "HSE06-D3(BJ)": -5.9, "rev-vdW-DF2": -5.7, "RPBE": -9.0, "ωB97M-V": -7.1}, "spread_in_decades": 1.4}, {"celsius": 500, "log10_per_second": {"r²SCAN+rVV10": -5.3, "CCSD(T) on a cluster": -5.6, "HSE06-D3(BJ)": -4.7, "rev-vdW-DF2": -4.5, "RPBE": -7.4, "ωB97M-V": -5.7}, "spread_in_decades": 1.2}]}, {"of": "From the path's start over the saddle. The molecule can desorb instead, so this doesn't rank gases by how readily they react.", "rates": [{"celsius": 300, "log10_per_second": {"r²SCAN+rVV10": 0.7, "CCSD(T) on a cluster": -0.5, "HSE06-D3(BJ)": 0.1, "rev-vdW-DF2": 1.6, "RPBE": null, "ωB97M-V": -0.6}, "spread_in_decades": 2.2}, {"celsius": 400, "log10_per_second": {"r²SCAN+rVV10": 2.5, "CCSD(T) on a cluster": 1.5, "HSE06-D3(BJ)": 2.0, "rev-vdW-DF2": 3.4, "RPBE": null, "ωB97M-V": 1.4}, "spread_in_decades": 2.0}, {"celsius": 500, "log10_per_second": {"r²SCAN+rVV10": null, "CCSD(T) on a cluster": 3.1, "HSE06-D3(BJ)": 3.5, "rev-vdW-DF2": null, "RPBE": null, "ωB97M-V": 3.0}}]}, {"of": "Backwards from the path's end over the saddle. The molecule can desorb instead, so this doesn't rank gases by how readily they react.", "rates": [{"celsius": 300, "log10_per_second": {"r²SCAN+rVV10": null, "CCSD(T) on a cluster": null, "HSE06-D3(BJ)": -4.6, "rev-vdW-DF2": null, "RPBE": null, "ωB97M-V": null}}, {"celsius": 400, "log10_per_second": {"r²SCAN+rVV10": null, "CCSD(T) on a cluster": null, "HSE06-D3(BJ)": -2.2, "rev-vdW-DF2": null, "RPBE": null, "ωB97M-V": null}}]}]}, "notes": ["Ge5–H89, Ge91–Si92 and Ge91–H96 parted between intermediate 1 and the path's end, along a rough scan that rose by 0.01 eV at most and stayed below the highest saddle.", "Where two minima follow each other on the path, the saddle between them wasn't located. They can differ in conformation or in bonding."], "states": {"about": "All of these are r²SCAN+rVV10's, unless a key names another method. An atom's number is its place in the cell, and a bonded neighbour is any atom within about 1.3 times the sum of the covalent radii, which at a saddle can be a mere contact. Energies count from the surface before the step, with any arriving gas far away. An imaginary wavenumber is from DFT's curvature along a direction that the optimiser's model gave, so its size is a lower limit. Stiff vibrations are the harmonic ones above 1300 cm⁻¹, of the atoms around the reacting bonds alone. Bader's charges are left out where their basins were doubtful, and on a slab with covalent bonds between like atoms, where their signs can mislead. Löwdin's are on another scale, and are too positive by the electrons that their orbitals miss, as their mean shows. A slab's gap and edges are those of the whole thin slab at its k-points, surface states and underside included, so they aren't the material's own. Those points omit Γ, so they can overstate even the slab's gap, and serve only to compare states. Where a molecule has no bound empty level, its LUMO is a state of its box. The dipole is the whole cell's, and is positive where its positive end is on top.", "in_order": [{"state": "the surface before the step", "is": "a minimum", "lengths_Å": {"Ge5–H89": 1.54}, "stiff_vibrations_per_cm": [2036], "bonded_neighbours_Å": {"Ge5": "H89 1.54, Ge18 2.44, Ge14 2.44, Ge17 2.44", "H89": "Ge5 1.54"}, "loewdin_charges_e": {"Ge5": 0.1, "H89": -0.02, "mean of all atoms": 0.03}, "gap_eV": {"r²SCAN+rVV10": 1.32, "HSE06-D3(BJ)": 1.65}, "band_edges_from_the_vacuum_eV": {"r²SCAN+rVV10": {"highest_filled": -4.62, "lowest_empty": -3.3}, "HSE06-D3(BJ)": {"highest_filled": -4.78, "lowest_empty": -3.13}}, "dipole_e_Å": 0.01}, {"state": "the arriving gas", "is": "a molecule of GeSiH₆", "lengths_Å": {"H96–Si92": 3.24, "Ge91–Si92": 2.36, "Ge91–H96": 1.52}, "stiff_vibrations_per_cm": [2136, 2145, 2146, 2218, 2227, 2227], "bonded_neighbours_Å": {"Ge91": "H96 1.52, H97 1.52, H98 1.52, Si92 2.36", "Si92": "H95 1.48, H93 1.48, H94 1.48, Ge91 2.36", "H96": "Ge91 1.52"}, "loewdin_charges_e": {"Ge91": 0.24, "Si92": 0.43, "H96": -0.03, "mean of all atoms": 0.05}, "homo_lumo_gap_eV": {"r²SCAN+rVV10": 7.11, "HSE06-D3(BJ)": 7.27}}, {"state": "the path's start", "is": "a minimum", "energy_eV": -0.21, "lengths_Å": {"Ge91–Ge5": 4.59, "Ge91–H89": 3.29, "H96–Si92": 3.23, "Ge91–Si92": 2.36, "Ge91–H96": 1.53, "Ge5–H89": 1.54}, "stiff_vibrations_per_cm": [2057, 2127, 2140, 2141, 2213, 2222, 2240], "bonded_neighbours_Å": {"Ge5": "H89 1.54, Ge18 2.43, Ge14 2.44, Ge17 2.44", "H89": "Ge5 1.54", "Ge91": "H97 1.53, H98 1.53, H96 1.53, Si92 2.36", "Si92": "H93 1.48, H94 1.48, H95 1.48, Ge91 2.36", "H96": "Ge91 1.53"}, "loewdin_charges_e": {"Ge5": 0.1, "H89": -0.03, "Ge91": 0.23, "Si92": 0.42, "H96": -0.03, "mean of all atoms": 0.03}, "gap_eV": {"r²SCAN+rVV10": 1.31, "HSE06-D3(BJ)": 1.65}, "dipole_e_Å": 0.02}, {"state": "the saddle", "is": "a saddle", "energy_eV": 1.26, "lengths_Å": {"Ge91–Ge5": 4.42, "Ge91–H89": 3.03, "H96–Si92": 2.38, "Ge91–Si92": 2.55, "Ge91–H96": 1.54, "Ge5–H89": 1.54}, "angles_deg": {"Si92–Ge91–Ge5": 107, "H96–Ge91–Ge5": 173, "H89–Ge5–Ge91": 21, "Si92–Ge91–H89": 118, "H96–Ge91–H89": 176, "Ge5–H89–Ge91": 148, "Ge91–Si92–H96": 36, "Ge91–H96–Si92": 78}, "imaginary_wavenumber_per_cm": 591, "stiff_vibrations_per_cm": [2030, 2064, 2096, 2100, 2200, 2220, 2225], "bonded_neighbours_Å": {"Ge5": "H89 1.54, Ge18 2.44, Ge14 2.44, Ge17 2.44", "H89": "Ge5 1.54", "Ge91": "H97 1.54, H98 1.54, H96 1.54, Si92 2.55", "Si92": "H93 1.48, H94 1.48, H95 1.48, Ge91 2.55", "H96": "Ge91 1.54"}, "loewdin_charges_e": {"Ge5": 0.1, "H89": -0.03, "Ge91": 0.04, "Si92": 0.54, "H96": 0.01, "mean of all atoms": 0.03}, "gap_eV": {"r²SCAN+rVV10": 1.31, "HSE06-D3(BJ)": 1.65}, "dipole_e_Å": 0.01}, {"state": "intermediate 1", "is": "a minimum", "energy_eV": 1.09, "lengths_Å": {"Ge91–Ge5": 4.2, "Ge91–H89": 2.79, "H96–Si92": 1.77, "Ge91–Si92": 2.58, "Ge91–H96": 1.65, "Ge5–H89": 1.55}}, {"state": "the path's end", "is": "a minimum", "energy_eV": -0.55, "lengths_Å": {"Ge91–Ge5": 2.42, "Ge91–H89": 1.53, "H96–Si92": 1.48, "Ge91–Si92": 4.67, "Ge91–H96": 4.31, "Ge5–H89": 3.29}, "stiff_vibrations_per_cm": [2116, 2132, 2137, 2231, 2235, 2238, 2243], "bonded_neighbours_Å": {"Ge5": "Ge91 2.42, Ge14 2.44, Ge18 2.44, Ge17 2.44", "H89": "Ge91 1.53", "Ge91": "H98 1.53, H89 1.53, H97 1.53, Ge5 2.42", "Si92": "H93 1.48, H94 1.48, H96 1.48, H95 1.48", "H96": "Si92 1.48"}, "loewdin_charges_e": {"Ge5": 0.01, "H89": -0.03, "Ge91": 0.27, "Si92": 0.54, "H96": -0.08, "mean of all atoms": 0.03}, "gap_eV": {"r²SCAN+rVV10": 1.32, "HSE06-D3(BJ)": 1.65}, "dipole_e_Å": 0.02}, {"state": "the surface after the step", "is": "a minimum", "lengths_Å": {"Ge91–Ge5": 2.42, "Ge91–H89": 1.53, "Ge5–H89": 3.28}, "stiff_vibrations_per_cm": [2120, 2136, 2137], "bonded_neighbours_Å": {"Ge5": "Ge91 2.42, Ge18 2.44, Ge14 2.44, Ge17 2.44", "H89": "Ge91 1.53", "Ge91": "H89 1.53, H98 1.53, H97 1.53, Ge5 2.42"}, "loewdin_charges_e": {"Ge5": 0.01, "H89": -0.03, "Ge91": 0.26, "mean of all atoms": 0.03}, "gap_eV": {"r²SCAN+rVV10": 1.32, "HSE06-D3(BJ)": 1.65}, "band_edges_from_the_vacuum_eV": {"r²SCAN+rVV10": {"highest_filled": -4.61, "lowest_empty": -3.29}, "HSE06-D3(BJ)": {"highest_filled": -4.78, "lowest_empty": -3.13}}, "dipole_e_Å": 0.02}, {"state": "the leaving gas", "is": "a molecule of SiH₄", "lengths_Å": {"H96–Si92": 1.48}, "stiff_vibrations_per_cm": [2237, 2242, 2243, 2243], "bonded_neighbours_Å": {"Si92": "H95 1.48, H93 1.48, H94 1.48, H96 1.48", "H96": "Si92 1.48"}, "loewdin_charges_e": {"Si92": 0.56, "H96": -0.08, "mean of all atoms": 0.05}, "homo_lumo_gap_eV": {"r²SCAN+rVV10": 8.81, "HSE06-D3(BJ)": 9.0}}]}, "structures": {"about": "Positions in Å of the reacting groups and the atoms that hold them, with the vacuum along +z. The slab is periodic in its plane, so two bonded atoms may be printed a cell apart. The minima and saddles are r²SCAN+rVV10's.", "the path's start": "Ge5 2.02 5.77 18.09; Ge14 2.01 3.46 17.32; Ge17 0.01 6.92 17.32; Ge18 4.02 6.93 17.30; H89 2.05 5.79 19.63; Ge91 0.29 4.74 22.22; Si92 -1.75 3.57 22.10; H93 -2.15 3.37 20.69; H94 -1.62 2.25 22.75; H95 -2.82 4.35 22.78; H96 0.70 4.96 23.67; H97 1.41 3.97 21.52; H98 0.18 6.11 21.54", "the saddle": "Ge5 2.02 5.77 18.09; Ge14 2.01 3.46 17.31; Ge17 0.01 6.92 17.31; Ge18 4.01 6.92 17.31; H89 2.03 5.77 19.63; Ge91 0.66 4.97 22.22; Si92 -1.55 3.70 22.07; H93 -1.94 3.49 20.65; H94 -1.42 2.37 22.72; H95 -2.63 4.46 22.74; H96 0.04 4.61 23.58; H97 0.87 3.67 21.44; H98 -0.38 5.82 21.46", "the path's end": "Ge5 2.01 5.77 18.11; Ge14 2.01 3.46 17.31; Ge17 0.01 6.92 17.30; Ge18 4.01 6.92 17.32; H89 3.21 5.09 21.10; Ge91 1.94 5.72 20.53; Si92 -1.81 3.61 22.32; H93 -1.97 3.46 20.86; H94 -0.58 2.92 22.76; H95 -2.98 3.00 23.00; H96 -1.74 5.05 22.67; H97 0.74 4.90 20.99; H98 1.81 7.14 21.09"}, "run_times": ["relaxations with the learned potential PET-MAD and D3(BJ) (90 atoms): 14 s on 8 vCPUs (Intel Xeon).", "search for the step's paths with the learned potential PET-MAD and D3(BJ) (98 atoms): 4,152 s on 16 vCPUs (AMD EPYC).", "r²SCAN+rVV10 relaxation in our DFT code, with the learned potential PET-MAD choosing the steps, 5 runs (90 to 98 atoms): 89 to 251 s each on 16 vCPUs (AMD EPYC, Intel Xeon).", "r²SCAN+rVV10 single point in our DFT code, with a search for lower electronic states, 9 runs (90 to 98 atoms): 180 to 344 s each on 16 vCPUs (AMD EPYC, AMD EPYC 9755, Intel Xeon, Intel Xeon 6975P-C, Intel Xeon Platinum 8488C).", "r²SCAN+rVV10 relaxation of a molecule in our DFT code, with the learned potential PET-MAD choosing the steps, 2 runs (5 to 8 atoms): 19 to 24 s each on 8 vCPUs (AMD EPYC, Intel Xeon).", "r²SCAN+rVV10 single point of a molecule in our DFT code, with a search for lower electronic states, 2 runs (5 to 8 atoms): 21 to 43 s each on 8 vCPUs (AMD EPYC, Intel Xeon).", "r²SCAN+rVV10 search for saddles and their ends in our DFT code, with the learned potential PET-MAD choosing the steps (98 atoms): 2,532 s on 16 vCPUs (AMD EPYC).", "rev-vdW-DF2 single point of a molecule in our DFT code, with a search for lower electronic states, 2 runs (5 to 8 atoms): 23 s each on 8 vCPUs (Intel Xeon).", "RPBE single point of a molecule in our DFT code, with a search for lower electronic states, 2 runs (5 to 8 atoms): 12 to 13 s each on 8 vCPUs (Intel Xeon).", "HSE06-D3(BJ) single point of a molecule in our DFT code, with a search for lower electronic states, 2 runs (5 to 8 atoms): 14 to 26 s each on 8 vCPUs (Intel Xeon).", "ωB97M-V single point of a molecule in our DFT code, with a search for lower electronic states, 2 runs (5 to 8 atoms): 80 to 136 s each on 8 vCPUs (Intel Xeon).", "rev-vdW-DF2 single point in our DFT code, with a search for lower electronic states (90 atoms): 186 s on 16 vCPUs (Intel Xeon 6975P-C).", "RPBE single point in our DFT code, with a search for lower electronic states (90 atoms): 139 s on 16 vCPUs (Intel Xeon).", "HSE06-D3(BJ) single point in our DFT code, with a search for lower electronic states (90 atoms): 1,370 s on 16 vCPUs (Intel Xeon).", "a run of our DFT code that needed more memory (90 atoms): 2,350 s on 16 vCPUs (AMD EPYC 9755).", "ωB97M-V single point in our DFT code, with a search for lower electronic states (90 atoms): 4,627 s on 32 vCPUs (Intel Xeon).", "rev-vdW-DF2 single points on 4 structures in our DFT code, with a search for lower electronic states (98 atoms): 799 s on 16 vCPUs (AMD EPYC 9755).", "RPBE single points on 4 structures in our DFT code, with a search for lower electronic states (98 atoms): 782 s on 16 vCPUs (Intel Xeon).", "HSE06-D3(BJ) single points on 4 structures in our DFT code, with a search for lower electronic states (98 atoms): 127 s on one H100.", "ωB97M-V single points on 4 structures in our DFT code, with a search for lower electronic states (98 atoms): 327 s on one H100.", "r²SCAN+rVV10 force constants by finite differences in our DFT code, 5 runs (90 to 98 atoms): 658 to 2,565 s each on 16 vCPUs (AMD EPYC, AMD EPYC 9755, Intel Xeon).", "r²SCAN+rVV10 force constants by finite differences in our DFT code, 2 runs (5 to 8 atoms): 112 to 204 s each on 8 vCPUs (Intel Xeon).", "single points of a molecule or a capped cluster in HSE06-D3(BJ), ωB97M-V, r²SCAN+rVV10, in a triple-zeta basis, in our DFT code, 7 runs (5 to 22 atoms): 7 to 61 s each on 8 vCPUs (Intel Xeon).", "CCSD(T) of a molecule or a capped cluster in a triple-zeta basis, with MP2 in a quadruple-zeta one, in our DFT code, 2 runs (14 to 17 atoms): 63 to 107 s each on 16 vCPUs (AMD EPYC, Intel Xeon 6975P-C).", "CCSD(T) of a molecule or a capped cluster in a triple-zeta basis, with MP2 in a quadruple-zeta one, in our DFT code, 2 runs (5 to 8 atoms): 6 to 19 s each on 8 vCPUs (Intel Xeon).", "CCSD(T) of a molecule or a capped cluster in a triple-zeta basis, with MP2 in a quadruple-zeta one, in our DFT code, 3 runs (22 atoms): 84 to 148 s each on 32 vCPUs (Intel Xeon)."]}